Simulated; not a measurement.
{"formula": "Y5Bi4Te", "space_group": "I4/m", "property": "optical response and colour of a metal", "method": {"name": "r²SCAN+rVV10", "program": "dft", "known_error": "In our tests on 21 metals, its reflectance near 633 nm missed the measured one by 4 percentage points in the median, but by 19 to 28 in copper, TiN and AuAl₂, and in an earlier test by 38 in VN."}, "notes": ["The spectrum is that of independent particles, without local fields or spin–orbit coupling. The free electrons' damping isn't calculated, but taken as 0.1 eV. The transitions between bands are smeared by 0.1 eV, and their lifetimes, which would smooth peaks and dips, are left out.", "A reflectance is a flat surface's at normal incidence, and the colour is that of its mirror reflection in daylight. They and ε are means over polarisations. The film is free-standing and has that mean ε, and the sunlight is AM1.5G. The sphere is far smaller than the wavelength, and a value for a range is a mean over photon energy.", "The lowest plasmon is taken as the first energy at which ε₁ rises through zero with an ε₂ under 2, or under 5 if that zero is sharp. The strongest peak of energy loss can lie far higher."], "values": {"unscreened_plasma_energy_of_free_electrons_eV": 3.15, "polarisation_of_plasmon_and_onset": "none, as they are those of the mean ε", "lowest_plasmon_eV": 0.8, "interband_onset_eV": null, "width_of_clear_window_above_plasmon_eV": 0.05, "reflectance_percent": {"450 nm": 39, "550 nm": 40, "633 nm": 39, "650 nm": 39}, "permittivity_at_633_nm": {"ε1": 12, "ε2": 11}, "interband_ε2": {"0.5 eV": 0.85, "0.75 eV": 0.62, "1 eV": 2.5, "1.25 eV": 6.2, "1.5 eV": 7.7, "2 eV": 11, "3 eV": 12, "5 eV": 9.0}, "colour_CIELAB": {"L*": 70, "a*": -1, "b*": 1, "C*": 1}, "sunlight_absorbed_by_an_opaque_piece_percent": 61, "daylight_through_a_10_nm_film_percent": 33, "width_of_hyperbolic_range_eV": 0.0, "absorption_of_a_small_sphere_in_water_um2_per_um3": {"400 to 700 nm": 11, "700 to 1350 nm": 3.9}, "mean_interband_ε2_from_800_to_2500_nm": 3.5}, "structure": {"cell": {"a": 9.906, "c": 6.261}, "sites": [["Y", "2a", 0, 0, 0], ["Y", "8h", 0.1972, 0.3991, 0], ["Bi", "8h", 0.1006, 0.7012, 0], ["Te", "2b", 0, 0, 0.5]], "relaxed_in": "r²SCAN+rVV10", "starting_structure": "a calculated one from the Open Quantum Materials Database"}, "ground_state": {"method": "r²SCAN+rVV10", "program": "dft", "energy_above_hull_meV_per_atom": 1, "magnetic_order": "none"}, "notes_on_the_results": {"notes": ["The free electrons' plasma energy is 3.15 eV (3.1 across c and 3.2 along c). With the transitions between bands, the lowest plasmon lies at 0.80 eV, where the mean ε₁ rises through zero and ε₂, with the free electrons' part, is 2.6. With such a loss a zero counts only if its width is under a fifth of its energy, and this one's width is 0.10 eV, which depends on the assumed damping. By axis, the lowest plasmons are: 0.81 eV across c and 0.79 eV along c.", "Up to 8 eV, the mean ε₂ of the transitions between bands has a local peak of 13 at 2.4 eV. It is already over 1 at 0.3 eV, the lowest energy that is looked at, so no onset is given. But it falls under 1 higher up. Counting only energies below 5 eV, it stays there longest from 0.46 eV, and that stretch ends at 0.85 eV. It stays under 1 from the plasmon up to 0.85 eV, which is a clear window of 0.05 eV, less than the transitions are smeared by.", "Between 0.5 and 5 eV, a small sphere of it in water absorbs with its most prominent peak at 0.74 eV, where its cross-section for each volume is 25 μm² per μm³ and ε is −3.8 + 3.1i for the polarisation that absorbs most. By 5 eV that cross-section has risen further, to 57. The sphere's plasmon needs ε₁ near −3.5 and a small ε₂."]}, "run_times": {"this_property": ["r²SCAN+rVV10 single point with independent-particle optics (10 atoms, 180 k-points, 108 empty bands, k·p interpolation between the k-points): 42 min on 4 vCPUs (AMD EPYC)."]}}